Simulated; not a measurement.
{"title": "A matched pair for the selective deposition of Ru: Ru(dmpd)₂, with no inhibitor, on Ru(0001) and on Al₂O₃", "precursor": "Ru(dmpd)₂ [bis(2,4-dimethylpentadienyl)ruthenium]", "co-reactant": "H₂ [hydrogen]", "series": ["Selective deposition: each precursor, with no inhibitor, on two surfaces. The first is bare Ru(0001), and the second is amorphous Al₂O₃ with 7.2 OH per nm²", "Selective deposition: Ru(dmpd)₂ [bis(2,4-dimethylpentadienyl)ruthenium], with no inhibitor, on two surfaces. The first is bare Ru(0001), and the second is each member in turn"], "method": "Plane-wave PAW DFT, on periodic slabs. Learned potentials quenched any glass and proposed the poses and paths, and r²SCAN+rVV10 refined the lowest, so it gives the structures, bond lengths and charges. The other functionals' energies are single points on those structures, with hybrids only where the slab has a gap. A lower pose or path may exist, and only a few sorts of first reaction were searched.", "known_errors": "Such calculations failed our test of whether they predict a measured selectivity. A kinetic rule, which we fixed beforehand, turned their energies into a call of growth on one surface, on the other, or with no selectivity. It was right for 22 of 50 published cases (44%), where always saying “no selectivity” is right for 25. Of the 25 selective cases it got 6 and had 3 backwards, and it called 9 of the other 25 selective. Where all the functionals agreed it was right for 19 of 38. On 24 further cases it got 11, as does that same guess. This tests the slabs, the energies and that rule together, and says nothing of any one energy's accuracy. The simpler comparisons of rates that are given here weren't tested themselves, and neither they nor the methods' agreement should be read as a forecast of whether or where a film grows. Each surface is one small, ideal patch, which is taken to stay as it is. A rate is that of the most reactive site that was found, however scarce, so a face with few such sites can seem as reactive as one with many. Steps, grain boundaries, dirt, later reactions, the precursor's decomposition in the gas and the growth of nuclei are left out, so a ratio of first steps' rates isn't a film's selectivity. This method's transition states missed our check against measurements: r²SCAN+rVV10 put 18 of 19, mostly of small molecules on silicon and metals, lower against the gas than experiments do, and was off by 0.38 eV on average (76% of their mean size, or 3.7 decades in a rate at 250 °C), and rev-vdW-DF2 by 0.30 eV (59%). A second check judged r²SCAN+rVV10's mean errors by pass marks that we fixed beforehand. Its measurements are mostly of small molecules, and its desorptions mostly of weakly bound ones, near 200 K. The 55 free-energy barriers to desorption from metals were 22% off, mostly too high, which passes, but is no better than guessing one value for all (rev-vdW-DF2 was 30% off, mostly too low, and misses). Without Au and Ag r²SCAN+rVV10's error is 32%, which would miss. The 31 on bare oxides and graphite were 18% off, which passes (rev-vdW-DF2 was 29% off, and misses). The 20 prefactors of desorption were 1.5 decades off, mostly too high, which only just passes, but is no better than guessing one value for all. The 16 free-energy barriers to a first reaction on metals were 26% off, mostly too low, which misses (rev-vdW-DF2 was 26% off, mostly too low, and misses). The 14 free-energy barriers to a layer's decomposition on metals were 51% off, mostly too high, which misses, and is no better than guessing one value for all (rev-vdW-DF2 was 50% off, and misses). The worst was four times too high, in a perfect layer that left its fragments no free site, and 3 more layers gave no value. The 10 chances that a precursor reacts at a collision were 4.2 decades off, too high in 8, which misses, and is no better than guessing one value for all (rev-vdW-DF2 was 4.0 decades off, too high in 8, and misses). About half of those references are our estimates from the dose that saturates a face, whereas the calculation is for its best site. The 12 chances that H₂ or CH₄ reacts at a collision with a metal were 1.6 decades off, too high in 12, which passes (rev-vdW-DF2 was 1.0 decades off, too high in 10, and passes). The 43 full layers' densities were 27% off, which misses. On metals the outcome was right for 42 of 43 molecules that react on heating, and 18 of 27 that leave whole, which misses. Another 5 of its slowest cases hadn't ended. No rate was checked for a precursor of Mo, Ru or Hf, on a native oxide, or for any precursor on a layer. The Al₂O₃ slab isn't in its lowest form. The values here count from the slab as it was prepared, unless they say otherwise.", "definitions": "Energies are electronic ones, in eV, with no zero-point term. A binding energy, a top and a reaction energy count from the surface and the molecule apart, and are negative where they lie lower. A reaction's top is its highest saddle, or what stands in for one, and its products may lie higher still. Its barrier is that top above the whole molecule's bound state, as it's given. No barrier was searched between that state and the gas or a path's start, so the desorption barrier is taken as the binding's size. A reaction's values are those of the site where its path was followed, and its product may lie lower at another. A table of the fastest reaction's rates takes each method's own fastest at each temperature. Where an earlier saddle is given, though, it does lie between the gas and the bound state, and the top is the highest after it. A star marks what is bound to the surface, and ·H a molecule or ligand that has taken up a hydrogen.", "rates": {"about": "Rates are by transition-state theory, from each named method's energies on r²SCAN+rVV10's structures, with a value for each temperature. The spread is the range of the methods' logarithms. rev-vdW-DF2 and optB88-vdW are close kin, so their agreement shows little. Gases are ideal, with their translation, rigid rotation, symmetry number and spin. Calculated vibrations are r²SCAN+rVV10's harmonic ones, of the whole molecule and of the surface's light atoms that it engages. A small imaginary one counts as real, and any under 50 cm⁻¹ is raised to that. Estimated vibrations come from a rule of ours, which turns a gas's rigid motions into soft vibrations and is fitted to calculated ones, so their prefactors are only typical ones. On 919 calculated states, most of them outside that fit, it misses the free energy's thermal part by 12% on average (about 13-fold in a rate at 280 °C), and by far more with bulky ligands, so it's shifted to match a like calculated state where there is one. Where H₂ meets a precursor's fragment, the estimate for a top or an added product is instead the median of the like calculated ones, which misses those by 7% on average. Every site is taken to cover 0.2 nm², to match the calculated one, to ignore its neighbours and to trap each molecule that strikes it while it's empty. Desorption follows from that by detailed balance. Where an earlier saddle lies between the gas and the bound molecule, desorption has to cross that too. “At once” marks a constant over kT/h, about 10¹³ s⁻¹, where this theory fails and no spread is given. A reaction's rate is how fast an unreacted site is converted for good, if that were its only reaction. A product can fall back until its by-product leaves, or until a further step uses it up, which is assumed to take a second. Only the time that a site spends unreacted is counted, so a rate can exceed that step's. An H atom that splits off an arriving molecule on a metal is assumed not to return. The rate includes the wait for a molecule, so it can't exceed the collisions, and methods that all reach that limit may still differ on the barrier. Tunnelling, other conformers and a weakly bound molecule's free gliding are left out, so the spread isn't the whole error. These are single steps on an ideal face, and not rates of growth.", "celsius": [150, 250, 350], "pressures_Pa": {"precursor": 10, "co-reactant": 100}}, "surfaces": {"Ru(0001)": {"is": "bare Ru(0001)", "work_function_eV": {"r²SCAN+rVV10": 5.15}}, "Al₂O₃": {"is": "amorphous Al₂O₃ with 7.2 OH per nm²", "note": "This is one patch of 1.1 nm² of one glass, whose sites differ from each other and from other patches'.", "slab's_band_edges_from_the_vacuum_eV": {"r²SCAN+rVV10": {"highest_filled": -6.72, "lowest_empty": -2.13}, "HSE06-D3(BJ)": {"highest_filled": -7.6, "lowest_empty": -1.92}}}}, "precursor_on_the_clean_surfaces": {"Ru(0001)": {"cell": "1.01 nm², 64 atoms before the gas, 3×3 k-points and 510 eV", "doubts": ["Some of these results are doubtful; see the notes after them."], "whole_molecule": {"held_by": "3 bonds between its Ru and the face's Ru and 8 bonds between its C and the face's Ru", "shortest_distances_Å": {"its Ru to the face's Ru": 2.62, "its C to the face's Ru": 2.16}, "its_most_stretched_bond": "Ru–C, by 91%", "bader_charge_of_the_bound_molecule_e": -0.93, "binding_energy_eV": {"r²SCAN+rVV10": -3.71, "rev-vdW-DF2": -3.01, "optB88-vdW": -2.71, "spread": "1.00 eV (27%)"}, "vibrations": "calculated", "desorption": {"log10_prefactor_per_second_at_250_C": 19.7, "log10_rate_constant_per_second": {"r²SCAN+rVV10": [-27.1, -18.2, -12.1], "rev-vdW-DF2": [-18.8, -11.4, -6.5], "optB88-vdW": [-15.1, -8.5, -4.0], "spread": [12.0, 9.7, 8.1]}}}, "fastest_reaction_by_r²SCAN+rVV10_at_250_C": {"equation": "Ru(dmpd)₂ → C₁₄H₂₁Ru* + H*, by C–H scission", "doubts": ["Some of these results are doubtful; see the notes after them."], "sort": "scission of one of its C–H bonds", "lengths_at_its_top_Å": {"C–H, parting": 1.42}, "bader_charge_of_the_gas's_atoms_at_its_end_e": -1.31, "barrier_eV": {"r²SCAN+rVV10": 0.06, "rev-vdW-DF2": 0.06, "optB88-vdW": 0.1, "spread": "0.04 eV"}, "top_eV": {"r²SCAN+rVV10": -3.65, "rev-vdW-DF2": -2.96, "optB88-vdW": -2.6, "spread": "1.05 eV (29%)"}, "reaction_energy_eV": {"r²SCAN+rVV10": -4.45, "rev-vdW-DF2": -3.7, "optB88-vdW": -3.37, "spread": "1.08 eV (24%)"}, "vibrations": "calculated", "notes_on_the_results": {"doubts": ["On its path the molecule comes near its periodic image, so the values include that contact.", "Its reaction energy is that of a lower form of the product, to which no way was calculated."]}}, "log10_rate_of_the_fastest_reaction_per_site_per_second": {"r²SCAN+rVV10": [4.2, 4.1, 4.1], "rev-vdW-DF2": [4.2, 4.1, 4.1], "optB88-vdW": [4.2, 4.1, 4.1], "spread": [0.0, 0.0, 0.0]}, "notes_on_the_results": {"doubts": ["The bound molecule comes within 2.5 Å of its periodic image, so its energy includes that contact.", "The bound molecule has a bond far longer than in the gas (Ru–C, by 91%), so it's only loosely called whole. Its binding, and the barriers that count from it, are those of a molecule that has already opened or partly come apart."]}}, "Al₂O₃": {"cell": "2.22 nm², 222 atoms before the gas, 1×1 k-points and 540 eV", "whole_molecule": {"held_by": "no bond or hydrogen bond, going by distances", "shortest_distances_Å": {"its Ru to the face's H": 2.7}, "bader_charge_of_the_bound_molecule_e": 0.04, "binding_energy_eV": {"r²SCAN+rVV10": -1.16, "rev-vdW-DF2": -1.01, "optB88-vdW": -1.32, "HSE06-D3(BJ)": -1.29, "ωB97M-V": -1.24, "spread": "0.31 eV (27%)"}, "vibrations": "calculated", "desorption": {"log10_prefactor_per_second_at_250_C": 17.8, "log10_rate_constant_per_second": {"r²SCAN+rVV10": [5.4, 7.8, 9.4], "rev-vdW-DF2": [7.3, 9.3, 10.7], "optB88-vdW": [3.6, 6.4, 8.2], "HSE06-D3(BJ)": [3.9, 6.6, 8.4], "ωB97M-V": [4.5, 7.1, 8.8], "spread": [3.7, 2.9, 2.5]}}}, "fastest_reaction_by_r²SCAN+rVV10_at_250_C": {"equation": "O–H* + Ru(dmpd)₂ → O–Ru(dmpd)* + Hdmpd", "doubts": ["Some of these results are doubtful; see the notes after them."], "sort": "exchange of its dmpd with the face's O–H", "lengths_at_its_top_Å": {"O–H, parting": 2.08, "H–C, forming": 1.11, "Ru–O, forming": 3.01}, "barrier_eV": {"r²SCAN+rVV10": 1.26, "rev-vdW-DF2": 1.24, "optB88-vdW": 1.18, "HSE06-D3(BJ)": 1.44, "ωB97M-V": 1.31, "spread": "0.26 eV (21%)"}, "top_eV": {"r²SCAN+rVV10": 0.09, "rev-vdW-DF2": 0.23, "optB88-vdW": -0.14, "HSE06-D3(BJ)": 0.15, "ωB97M-V": 0.08, "spread": "0.37 eV"}, "reaction_energy_with_the_by_product_in_the_gas_eV": {"r²SCAN+rVV10": 0.39, "rev-vdW-DF2": 0.49, "optB88-vdW": 0.29, "HSE06-D3(BJ)": 0.32, "ωB97M-V": 0.36, "spread": "0.20 eV (51%)"}, "desorption_barrier_of_the_by_product_eV": {"r²SCAN+rVV10": 0.82, "rev-vdW-DF2": 0.75, "optB88-vdW": 0.94, "HSE06-D3(BJ)": 0.63, "ωB97M-V": 0.78, "spread": "0.31 eV (38%)"}, "vibrations": "calculated", "log10_prefactor_per_second_at_250_C": 11.9, "notes_on_the_results": {"doubts": ["Another proposed path, which might be lower, came to nothing in DFT.", "Its saddle is very loose, or another motion's."]}}, "log10_rate_of_the_fastest_reaction_per_site_per_second": {"r²SCAN+rVV10": [-4.4, -3.9, -3.6], "rev-vdW-DF2": [-6.0, -5.2, -4.7], "optB88-vdW": [-2.2, -1.7, -1.7], "HSE06-D3(BJ)": [-5.4, -4.4, -4.0], "ωB97M-V": [-4.3, -3.7, -3.4], "spread": [3.8, 3.5, 3.0]}, "other_reactions": [{"equation": "Ru(dmpd)₂ → Ru(dmpd)* + dmpd*", "doubts": ["Its top is the highest structure on the lowest way through all that DFT's search calculated, and may be no true saddle.", "Some of these results are doubtful; see the notes after them."], "r²SCAN+rVV10": {"top_eV": 1.66, "reaction_energy_eV": 1.08}, "notes_on_the_results": {"doubts": ["At 250 °C its product mostly falls back.", "Its reaction energy is that of a lower form of the product, to which no way was calculated."]}}]}}, "co_reactant_on_the_clean_surface": {"Ru(0001)": {"cell": "1.01 nm², 64 atoms before the gas, 3×3 k-points and 510 eV", "doubts": ["Some of these results are doubtful; see the notes after them."], "whole_molecule": {"held_by": "2 bonds between its H and the face's Ru", "shortest_distances_Å": {"its H to the face's Ru": 1.7}, "its_most_stretched_bond": "H–H, by 28%", "bader_charge_of_the_bound_molecule_e": -0.07, "binding_energy_eV": {"r²SCAN+rVV10": -0.68, "rev-vdW-DF2": -0.51, "optB88-vdW": -0.43, "spread": "0.25 eV (37%)"}, "vibrations": "calculated", "desorption": {"log10_prefactor_per_second_at_250_C": 14.7, "log10_rate_constant_per_second": {"r²SCAN+rVV10": [7.1, 8.5, 9.5], "rev-vdW-DF2": [9.1, 10.2, 10.9], "optB88-vdW": [10.1, 11.0, 11.6], "spread": [3.0, 2.5, 2.1]}}}, "fastest_reaction_by_r²SCAN+rVV10_at_250_C": {"equation": "H₂ → H* + H*", "doubts": ["Some of these results are doubtful; see the notes after them."], "sort": "scission of its H–H bond", "lengths_at_its_top_Å": {"H–H, parting": 1.17}, "bader_charge_of_the_gas's_atoms_at_its_end_e": -0.56, "barrier_eV": {"r²SCAN+rVV10": 0.02, "rev-vdW-DF2": 0.03, "optB88-vdW": 0.04, "spread": "0.02 eV"}, "top_eV": {"r²SCAN+rVV10": -0.66, "rev-vdW-DF2": -0.48, "optB88-vdW": -0.38, "spread": "0.28 eV (42%)"}, "reaction_energy_eV": {"r²SCAN+rVV10": -1.38, "rev-vdW-DF2": -1.17, "optB88-vdW": -1.04, "spread": "0.34 eV (25%)"}, "vibrations": "calculated", "notes_on_the_results": {"doubts": ["By r²SCAN+rVV10 at 250 °C its H could return within a second, so its rate holds only if that H is carried off."]}}, "log10_rate_of_the_fastest_reaction_per_site_per_second": {"r²SCAN+rVV10": [6.3, 6.2, 6.2], "rev-vdW-DF2": [6.3, 6.2, 6.2], "optB88-vdW": [6.3, 6.2, 6.2], "spread": [0.0, 0.0, 0.0]}, "notes_on_the_results": {"doubts": ["The bound molecule has a bond far longer than in the gas (H–H, by 28%), so it's only loosely called whole."]}}}, "co_reactant_on_what_the_precursor_leaves_at_250_C": {"Al₂O₃": {"the_fragment": "It's the product of O–H* + Ru(dmpd)₂ → O–Ru(dmpd)* + Hdmpd. The fragment is taken as given. By r²SCAN+rVV10 at 250 °C and 10 Pa it forms at 10^-3.9 s⁻¹ for each site. That first reaction has doubts of its own. An atom that is called the face's may be the fragment's.", "cell": "2.22 nm², 240 atoms before the gas, 1×1 k-points and 540 eV", "whole_molecule": {"held_by": "2 bonds between its H and the face's Ru", "shortest_distances_Å": {"its H to the face's Ru": 1.7}, "its_most_stretched_bond": "H–H, by 17%", "bader_charge_of_the_bound_molecule_e": -0.02, "binding_energy_eV": {"r²SCAN+rVV10": -0.33, "rev-vdW-DF2": -0.23, "optB88-vdW": -0.22, "HSE06-D3(BJ)": -0.33, "ωB97M-V": -0.37, "spread": "0.15 eV (45%)"}, "vibrations": "calculated", "desorption": {"log10_prefactor_per_second_at_250_C": 14.0, "log10_rate_constant_per_second": {"r²SCAN+rVV10": [10.0, 10.7, 11.2], "rev-vdW-DF2": [10.7, 11.3, 11.7], "optB88-vdW": [11.1, 11.6, 12.0], "HSE06-D3(BJ)": [10.1, 10.8, 11.3], "ωB97M-V": [9.7, 10.5, 11.1], "spread": [1.4, 1.1, 0.9]}}}, "fastest_reaction_by_r²SCAN+rVV10_at_250_C": {"equation": "Ru(dmpd)* + H₂ → RuH* + Hdmpd", "doubts": ["Some of these results are doubtful; see the notes after them."], "sort": "transfer of its hydrogen to the fragment's dmpd", "lengths_at_its_top_Å": {"H–H, parting": 1.95, "H–C, forming": 1.49, "Ru–H, forming": 1.61}, "earlier_saddle_on_the_way_to_the_bound_molecule_eV": {"r²SCAN+rVV10": 0.03, "rev-vdW-DF2": 0.07, "optB88-vdW": 0.04, "HSE06-D3(BJ)": 0.01, "ωB97M-V": 0.01, "spread": "0.06 eV"}, "barrier_eV": {"r²SCAN+rVV10": 0.11, "rev-vdW-DF2": 0.11, "optB88-vdW": 0.11, "HSE06-D3(BJ)": 0.16, "ωB97M-V": 0.22, "spread": "0.11 eV (100%)"}, "top_eV": {"r²SCAN+rVV10": -0.22, "rev-vdW-DF2": -0.12, "optB88-vdW": -0.11, "HSE06-D3(BJ)": -0.17, "ωB97M-V": -0.15, "spread": "0.11 eV (50%)"}, "reaction_energy_with_the_by_product_in_the_gas_eV": {"r²SCAN+rVV10": 3.46, "rev-vdW-DF2": 3.52, "optB88-vdW": 3.47, "HSE06-D3(BJ)": 3.17, "ωB97M-V": 2.92, "spread": "0.60 eV (17%)"}, "the_same_with_the_product_settled_to_a_lower_form_which_the_rates_do_not_use_eV": {"r²SCAN+rVV10": 3.21, "rev-vdW-DF2": 3.46, "optB88-vdW": 3.4, "HSE06-D3(BJ)": 2.95, "ωB97M-V": 2.85, "spread": "0.61 eV (19%)"}, "desorption_barrier_of_the_by_product_eV": {"r²SCAN+rVV10": 3.8, "rev-vdW-DF2": 3.76, "optB88-vdW": 3.7, "HSE06-D3(BJ)": 3.51, "ωB97M-V": 3.25, "spread": "0.55 eV (14%)"}, "vibrations": "calculated and estimated", "log10_prefactor_per_second_at_250_C": 13.1, "notes_on_the_results": {"doubts": ["By r²SCAN+rVV10 at 250 °C its product mostly falls back, so its rate rests on the assumed further step, and would be higher if that is quicker.", "One of its bonds parts where no saddle was located, so its saddle is that of another stage.", "The bound molecule, or a like form of it, lies on its path, past a saddle at +0.03 eV in r²SCAN+rVV10. That saddle counts in the rate from the gas and in desorption, though another way in might be lower. The top that is given is the highest after it, and its vibrations are estimated."]}}, "log10_rate_of_the_fastest_reaction_per_site_per_second": {"r²SCAN+rVV10": [-7.5, -8.0, -8.4], "rev-vdW-DF2": [-8.7, -9.0, -9.2], "optB88-vdW": [-8.8, -9.1, -9.3], "HSE06-D3(BJ)": [-7.5, -8.0, -8.4], "ωB97M-V": [-7.7, -8.2, -8.5], "spread": [1.3, 1.1, 0.9]}, "other_reactions": [{"equation": "Ru(dmpd)* + H₂ → RuH(dmpd)* + H*, with that H on an atom that held the fragment", "doubts": ["Some of these results are doubtful; see the notes after them."], "r²SCAN+rVV10": {"top_eV": 0.46, "reaction_energy_eV": 0.16}, "notes_on_the_results": {"doubts": ["At 250 °C its product mostly falls back.", "Its reaction energy is that of a lower form of the product, to which no way was calculated."]}}]}}, "comparison": {"about": "These are calculated steps on ideal slabs, and no forecast of whether or where a film grows, even where the methods agree. A rule that we built on such steps called 22 of 50 published cases of selective deposition rightly (44%), where always saying “no selectivity” gets 25. What follows comes from the same states as the rates above. The precursor's uptake is how often an empty site gains it for at least a second. Where the bound molecule stays that long, every collision is assumed to count, less any that a calculated saddle before that state turns back. Otherwise it's the collisions times the chance of its likeliest reaction that leaves its central atom there. It has a range where a product can fall back or carry that atom off, or where the whole molecule, if it ignored its neighbours, would fill most sites but leaves within a second, as the further step that uses that state up takes a second or no time. Where r²SCAN+rVV10 has a by-product leave within that second, its calculated exit is the further step, and gives no range.", "log10_of_the_precursor's_uptake_on_Ru(0001)_over_that_on_Al₂O₃": {"r²SCAN+rVV10": [8.5, 8.0, 7.7], "rev-vdW-DF2": [10.2, 9.4, 8.8], "optB88-vdW": ["0.0 to 5.7", 5.8, 5.8], "spread": [10.2, 3.6, 3.0]}, "at_250_C": "By r²SCAN+rVV10, on Ru(0001) the precursor binds by 3.7 eV and stays, and is assumed to be taken up at every collision, which is an upper limit, as any barrier on its way in is left out. On Ru(0001) its bound state already has a bond far longer than in the gas, and so is partly reacted. On Al₂O₃ the precursor is taken up by reacting (O–H* + Ru(dmpd)₂ → O–Ru(dmpd)* + Hdmpd), at about 10^-4 s⁻¹. On Al₂O₃ that reaction may have an easier way than the one that is given, so the rate may be too low. Its calculated uptake is at least tenfold faster on Ru(0001) by all 3 methods."}}